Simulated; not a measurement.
{"formula": "AgCuGa2O4", "space_group": "P-6m2", "property": "point defect", "of": {"defect": "interstitial O"}, "method": {"name": "HSE06 supercell at one k-point, with the atoms held where r²SCAN left them after a search in PBEsol, and corrected for its size", "program": "VASP 6.6.1, with our DFT code for the band gap and the permittivities, and pydefect 0.10.1 for the correction"}, "notes": ["Charges from +2 to −2 were calculated, in a supercell of 96 atoms whose images lie 10.3 Å apart. There, at one mean-value k-point, away from Γ, VASP relaxed 17 defect structures with PBEsol, and then, with r²SCAN, the best at each charge that the defect held. A relaxation stops, often at its first step in the second functional, once it is predicted to gain under 4 meV more in the first or 8 meV in the second, and that gain is counted. One that runs out of steps may have up to 50 meV left. The size correction (after Kumagai and Oba) uses a static permittivity of 7.6 to 11.6 by axis.", "Each charge's spin was chosen at a k-point that splits degenerate levels, and in PBEsol unless another came close there, so a higher one may be the true one. Only its likeliest places were calculated, so a lower one may have been missed. Only the nearest neighbours are listed, so longer bonds may be left out.", "The remaining notes are on the crystal's structure and ground state.", "r²SCAN binds monovalent Cu in oxides too weakly against divalent Cu and the metal, by about 0.1 eV for each Cu atom in our test against measurement. So it makes Cu₂O unstable against CuO and Cu, though the real one is stable.", "r²SCAN puts Cu's and Ag's filled d levels too high, so such a compound's gap is typically 0.8 to 1.5 eV too narrow, and can close."], "values": {"host_band_gap_eV": 1.64, "stable_charges": [1, 0], "transition_levels": [{"charges": "+1/0", "above_valence_band_eV": 0.81, "below_conduction_band_eV": 0.84}]}, "structure": {"cell": {"a": 2.976, "c": 11.924}, "sites": [["Ag", "1a", 0, 0, 0], ["Cu", "1d", "1/3", "2/3", 0.5], ["Ga", "2i", "2/3", "1/3", 0.2605], ["O", "2g", 0, 0, 0.1763], ["O", "2h", "1/3", "2/3", 0.3449]], "relaxed_in": "r²SCAN", "starting_structure": "a calculated one from the Open Quantum Materials Database"}, "ground_state": {"method": "r²SCAN", "program": "our DFT code", "energy_above_hull_meV_per_atom": 31, "magnetic_order": "none"}, "notes_on_the_results": {"notes": ["VASP then ran HSE06 on three of the defect's structures and on the perfect cell, with the atoms held. Those are the states that were stable in r²SCAN or might become so, and the hybrid hasn't tested any other charge. The valence-band top is the perfect cell's highest level, moved by r²SCAN's step from its k-point to the true top, and the gap of 1.6 eV is HSE06's by our DFT code.", "As the Fermi level rises through the gap, the defect's charge goes from +1 to 0. (+1/0) lies 0.81 eV above the valence-band top and 0.84 eV below the conduction-band bottom. No negative state was found to be stable in the gap.", "Counting from the valence-band top, the study from r²SCAN's energies, in the same gap, has (+1/0) at 0.73 eV.", "At a charge of 0, with two unpaired electrons and 82% of the atoms' spin on one O and three Cu, it has 3 Cu at 1.87 Å. At a charge of +1, with one unpaired electron and 70% of the atoms' spin on three Cu, it has 3 Cu at 1.83 to 1.87 Å."], "on_the_method": {"known_error": "This sort of defect wasn't checked systematically, but donors' levels deeper than 0.1 eV were 0.3 eV from measured ones on average, and anion vacancies' 0.5 eV."}}, "run_times": {"this_property": ["Our DFT code, r²SCAN single point (8 atoms, 128 k-points): 8 s on 4 vCPUs (AMD EPYC).", "Our DFT code, HSE06 single point with band energies (8 atoms, 243 k-points, bands at 4 k-points): 70 s on 16 vCPUs (AMD EPYC).", "Our DFT code, r²SCAN single point with band energies (8 atoms, 300 k-points, bands at 4 k-points): 6 s on 4 vCPUs (AMD EPYC).", "Our DFT code, r²SCAN DFPT Γ-point phonons, permittivity and Born charges with their ground state (8 atoms, 363 k-points, further k-points of its own for the field's response): 34 s on 16 vCPUs (AMD EPYC).", "pydefect, finite-size charge corrections, 17 runs: 2 to 4 s each on 4 vCPUs (AMD EPYC), summing to 47 s.", "Its runs, timed or not, include those on the perfect crystal, and the semilocal search for the defect's structures."]}}